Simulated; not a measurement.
{"formula": "HfNiAu", "space_group": "I4mm", "property": "electron–phonon coupling and superconductivity", "method": {"name": "Harmonic phonons and their coupling to the electrons by linear response in PBEsol, with spin–orbit coupling, and then the isotropic Eliashberg equations, with an assumed μ* of 0.13, the conventional value (arXiv:cond-mat/9604124), which we take at the phonons' root mean square energy", "program": "dft", "known_error": "In our tests on 11 heavy superconductors it gave 0.4 to 3.4 times the measured transition temperatures, and typically 0.8 times."}, "notes": ["The mesh of phonons stands for a supercell 13 Å wide. The electrons' smearing of 0.4 eV, with which the phonons were calculated, can hide a weak charge-density wave. For the sums over the Fermi surface, the phonons and their coupling were interpolated onto a much denser mesh.", "A transition temperature of zero means that none was found down to 0.1 K.", "It's in PBEsol since we don't run r²SCAN's linear response with spin–orbit coupling."], "caution": "Some of these results are doubtful; see the notes after them.", "structure": {"cell": {"a": 3.367, "c": 8.545}, "sites": [["Hf", "2a", 0, 0, 0], ["Ni", "2a", 0, 0, 0.3507], ["Au", "2a", 0, 0, 0.6782]], "relaxed_in": "r²SCAN", "starting_structure": "a calculated one, made by putting other elements into a structure from the Materials Project or the Crystallography Open Database and relaxing it with the learned potential PET-OMat"}, "values": {"electron_phonon_coupling_lambda": 0.22, "lambda_by_the_element_that_moves": {"Hf": 0.07, "Ni": 0.07, "Au": 0.08}, "three_lowest_branches_share_of_lambda_percent": 40, "most_strongly_coupled_share_of_the_zone_that_gives_half_of_lambda_percent": 37, "superconducting_temperature_K": 0.0, "superconducting_temperature_at_other_mu_star_K": {"0.10": 0, "0.16": 0}, "superconducting_temperature_anisotropic_K": 0.0, "sommerfeld_coefficient_with_phonon_enhancement_mJ_per_K2_per_mol_of_formula_units": 3.3, "states_of_both_spins_at_fermi_level_per_eV_per_atom": 0.38, "plasma_energy_eV": 4.3, "root_mean_square_fermi_speed_1e6_m_per_s": 0.54, "coupling_weighted_logarithmic_mean_phonon_energy_meV": 13, "coupling_weighted_root_mean_square_phonon_energy_meV": 15, "lambda_times_mean_square_phonon_energy_meV2": 52, "phonon_energy_below_which_half_of_lambda_lies_meV": 15, "highest_phonon_energy_meV": 24}, "ground_state": {"method": "r²SCAN", "program": "dft", "energy_above_hull_meV_per_atom": 16, "magnetic_order": "none"}, "notes_on_the_results": {"notes": ["The values aren't for the structure given, but for the one to which it relaxes again in PBEsol without spin–orbit coupling, where its volume is 1.7% smaller.", "The density of states is averaged over much less than 0.1 eV, and a mean over that range differs from it.", "With an eighth of the points on the mesh for the Fermi surface, λ comes out within 1%. The full mesh's density of states is within 3% of the converged one. The phonons' own mesh wasn't refined. At q = (0.5, 0, 0.5) in the reciprocal axes of the cell that is given, where a distortion would double the primitive cell, the phonons are merely interpolated, so an instability there could be missed."]}, "run_times": {"this_property": ["PBEsol single point (3 atoms, 200 k-points): 6 s on 4 vCPUs (Intel Xeon).", "PBEsol relaxation, 2 runs (3 atoms): 15 s (864 k-points, 6 steps) and 44 s (4,608 k-points, 5 steps) on 4 vCPUs (Intel Xeon).", "PBEsol+SOC DFPT electron–phonon coupling with its ground state, Boltzmann resistivity and Eliashberg equations (3 atoms, 864 k-points, 32-point q-mesh, 16,384-point fine k- and q-mesh): 84 min on 60 vCPUs (Intel Xeon).", "Together these used 84 vCPU-hours."]}}